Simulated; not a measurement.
{"material": "amorphous SiO₂/largely crystalline HfO₂ with an oxide layer of 50% Ge and 50% Lu, at 10.9×10¹⁴ cations/cm²", "family": "thinner and thicker dipole layers between amorphous silica and largely crystalline hafnia", "design": {"dopant": "Ge", "codopant": "Lu", "share": 50, "cations": 12}, "added_cations_1e14_per_cm2": {"Ge": 5.44, "Lu": 5.44}, "method": "Learned potentials made this structure. NEP89 quenched the two films, and PET-MAD relaxed them, and then, with every mass set to 25 u, melted the middle of the stack at 5000 K, held it at 3200 K for 4.5 ps, cooled it to 1400 K in 9 ps and then to 100 K, and relaxed it. r²SCAN at 500 eV (PAW, Γ point, dipole correction) then relaxed it for up to 12 steps, towards 0.12 eV/Å. Atoms tagged 0 stayed where the potentials put them, and those tagged 2 moved as one body. The undoped stacks' and crystalline oxides' values were calculated beforehand in the DFT code, with the same PAW files. A threshold shift is the vacuum step of a blank, which is the same stack with a layer of HfO₂, less this stack's. The blank's layer has as many cations as this one. What HSE06 adds to the blank is taken from a blank with eight. No cell was tested for whether bonds still join the silica to the hafnia.", "check_against_measurements": "At this dose the method failed its check. With La, Al and Y, mean shifts from the blank were 0.37 V off, where predicting no shift gives 0.29, though the three came out in the measured order. From the stack with no layer, which wasn't the check's zero, they were 0.20 V off. The measured values were interpolated or scaled from other doses, and the other elements and quantities are unchecked at this one. No measured shift was compared for Ge. No measured shift was compared for Lu.", "limits": "There is no silicon channel, gate metal or fixed charge, and the layer was put at the interface by hand. The potentials have no explicit long-range electrostatics. PET-MAD's energies favour large dipoles more than r²SCAN's do, so it probably exaggerates differences between layers. The slab's free faces can set its gap. The melt's height is fixed by an assumed volume for each oxide, which the added thickness mostly repeats.", "note": "This is one small glass. Its step scatters from glass to glass by 0.6 to 1.2 V, depending on the layer, so only the mean of many is a prediction. A state's shares are as the DFT code divides it among the atoms, and another division would give other shares.", "zero_of_the_shifts": "The blank only adds HfO₂ to HfO₂, which should shift nothing, yet its vacuum step lies 0.41 ± 0.05 V from that of the stack with no layer, for an unknown cause. So the zero of these shifts is unsure by about that much, and those from the blank were mostly more negative than the measured ones. This layer's mean shift is negative from the blank and positive from the stack with no layer, so the calculation doesn't show which way it moves a threshold.", "threshold_shift_of_all_cells_V": {"mean": -0.181, "standard_error": 0.082, "cells": 127, "mean_from_the_stack_with_no_layer": 0.219}, "r2SCAN": {"vacuum_step_hafnia_less_silica_eV": -0.43, "slab_gap_eV": 2.086, "highest_filled_state_shares": {"Si": 0.0, "O": 0.95, "Hf": 0.05, "Lu": 0.0, "Ge": 0.0}, "lowest_empty_state_shares": {"Si": 0.0, "O": 0.54, "Hf": 0.08, "Lu": 0.01, "Ge": 0.37}, "threshold_shift_V": -1.392, "largest_force_left_eV_per_angstrom": 1.723, "dopants": {"Ge": {"effective_coordination_number": 3.98, "oxygen_bond_angstrom": 1.779, "share_of_its_oxygens_on_Si": 0.1, "share_of_its_oxygens_on_Hf": 0.67}, "Lu": {"effective_coordination_number": 5.67, "oxygen_bond_angstrom": 2.223, "share_of_its_oxygens_on_Si": 0.38, "share_of_its_oxygens_on_Hf": 0.55}}, "Si_O_Si_bridges": 42, "oxygens_on_one_Si": 12, "O_O_bonds": 0}, "structure_from_the_learned_potentials": {"cell_angstrom": [10.5, 10.5, 30.0], "elements": "Si Si Si O O O O O Si O O O O O O O O O Si O Si O O O Si O O O O O Si O Si O O Si Si O Si Si Si O O O Si O O O Si O O Si O Si Si O O O O O O O O Si O O O Si Si O Si Si Hf O O Hf Hf O Hf O O O O O O Hf O Hf O Hf Hf O O Hf Hf O O O O Hf O O Hf O O O O Hf Hf Hf O Hf O O O O O Hf O O O O O Hf O Hf Hf O Hf O O O Hf O Hf O O O O O Hf O O O Lu Ge O Ge O Lu O Lu Ge Lu O O Ge Ge O O Lu O Lu O Ge O O O O O O O O O O O O", "tags": "101000110010010110110100101010110101100011110110011011010001100101011000122122212221121222221212122211121121112211112121112121221111222221211121111111111111111111111111111111111", "positions_angstrom": [[3.83, 7.301, 14.311], [5.356, 6.507, 5.742], [5.38, 1.807, 9.16], [4.18, 5.397, 5.581], [1.628, 4.806, 5.51], [1.114, 8.47, 7.676], [4.591, 2.809, 10.369], [5.096, 4.533, 12.404], [8.049, 5.33, 5.954], [6.78, 2.412, 8.407], [5.19, 10.23, 12.749], [6.089, 2.103, 5.89], [2.906, 4.525, 7.805], [3.289, 1.462, 13.55], [0.042, 10.028, 5.878], [8.394, 3.276, 11.489], [4.5, 7.148, 12.774], [6.75, 5.894, 5.149], [2.967, 5.613, 8.97], [4.214, 8.791, 14.913], [1.043, 8.726, 6.084], [5.508, 8.044, 9.628], [2.514, 9.02, 5.525], [9.442, 9.755, 8.21], [0.614, 1.574, 9.492], [4.476, 9.098, 7.428], [2.7, 9.346, 11.962], [7.927, 3.803, 6.462], [0.061, 9.423, 12.434], [8.487, 1.21, 6.659], [9.532, 4.004, 10.587], [2.075, 1.328, 10.064], [0.017, 8.71, 8.834], [1.294, 7.04, 12.051], [3.513, 2.834, 5.868], [9.488, 10.485, 11.752], [8.438, 2.582, 12.99], [0.571, 7.324, 5.424], [4.574, 1.642, 6.242], [4.758, 7.742, 8.262], [4.131, 4.209, 11.148], [10.051, 0.692, 10.389], [5.47, 0.541, 10.148], [5.409, 0.375, 15.533], [0.358, 5.767, 5.863], [0.105, 3.099, 9.833], [0.949, 8.913, 10.106], [5.62, 6.753, 7.325], [9.351, 6.058, 8.388], [1.579, 5.704, 9.793], [8.868, 4.964, 9.481], [4.083, 9.208, 5.848], [4.203, 5.285, 9.966], [1.415, 5.547, 11.388], [9.804, 0.37, 7.082], [9.622, 7.408, 9.197], [4.896, 7.964, 5.123], [0.142, 5.61, 7.483], [4.504, 1.344, 7.846], [7.077, 2.359, 13.803], [10.383, 4.98, 11.672], [0.369, 1.413, 7.786], [4.37, 0.25, 5.424], [5.548, 5.896, 13.2], [9.456, 5.36, 5.127], [2.38, 6.928, 14.798], [3.315, 7.041, 8.429], [1.306, 8.679, 11.668], [5.392, 9.828, 14.281], [8.207, 6.273, 7.274], [3.06, 4.377, 6.182], [7.349, 2.369, 6.871], [6.173, 2.508, 15.592], [9.951, 5.18, 24.821], [6.454, 7.987, 24.876], [1.469, 6.371, 16.592], [1.204, 9.138, 24.445], [9.953, 10.43, 24.822], [8.202, 3.887, 24.45], [0.666, 7.941, 17.447], [1.203, 7.668, 23.055], [1.201, 5.143, 22.863], [2.951, 5.18, 24.816], [3.457, 7.391, 17.314], [4.916, 6.068, 14.776], [2.953, 1.304, 23.346], [6.363, 3.703, 20.71], [8.205, 9.137, 24.449], [6.45, 2.737, 24.877], [6.452, 1.301, 23.352], [1.202, 3.888, 24.444], [8.2, 2.416, 23.063], [6.526, 6.274, 21.226], [2.953, 6.554, 23.346], [8.197, 4.789, 20.764], [4.711, 10.393, 22.864], [1.44, 3.149, 14.305], [2.954, 7.99, 24.872], [4.708, 5.144, 22.865], [4.703, 3.888, 24.447], [4.223, 1.509, 18.934], [3.034, 6.345, 21.202], [10.113, 2.212, 19.654], [8.203, 7.667, 23.06], [2.893, 1.167, 21.307], [9.923, 6.239, 20.899], [8.202, 5.14, 22.866], [2.987, 7.449, 19.45], [6.099, 2.162, 19.237], [2.882, 3.122, 18.428], [4.705, 7.668, 23.058], [9.95, 1.302, 23.349], [9.718, 0.974, 21.23], [0.25, 5.46, 15.028], [0.965, 3.613, 19.072], [4.915, 3.864, 18.57], [8.202, 10.391, 22.867], [9.957, 7.034, 18.808], [6.452, 5.178, 24.824], [8.846, 0.558, 18.991], [4.865, 6.341, 19.192], [1.351, 1.157, 18.837], [1.201, 10.393, 22.862], [4.613, 9.235, 17.249], [9.956, 7.989, 24.873], [2.887, 0.07, 19.786], [4.706, 9.138, 24.447], [1.2, 2.417, 23.055], [1.202, 4.893, 20.723], [8.008, 5.909, 19.046], [4.349, 3.262, 15.431], [10.023, 3.676, 21.12], [6.454, 6.551, 23.35], [4.703, 2.418, 23.057], [9.952, 6.552, 23.348], [6.453, 10.428, 24.825], [2.954, 10.43, 24.815], [3.042, 3.921, 20.39], [2.951, 2.74, 24.87], [4.408, 8.991, 19.315], [4.792, 4.981, 20.674], [8.47, 8.335, 18.255], [9.953, 2.739, 24.874], [6.769, 1.1, 20.955], [9.131, 6.023, 13.619], [1.287, 0.405, 17.015], [2.363, 1.991, 16.583], [8.033, 10.015, 17.871], [2.886, 10.113, 17.461], [3.469, 0.744, 11.609], [9.23, 3.773, 13.842], [6.203, 9.3, 11.092], [0.039, 3.712, 15.125], [6.643, 7.713, 19.483], [8.166, 9.676, 11.406], [7.85, 8.917, 20.67], [2.9, 2.399, 14.924], [7.491, 8.275, 15.728], [6.326, 10.09, 18.272], [6.171, 7.752, 16.858], [8.378, 4.34, 17.408], [8.401, 3.252, 19.245], [4.838, 5.496, 17.023], [8.216, 9.867, 16.143], [8.193, 0.045, 20.974], [2.741, 4.774, 17.172], [6.885, 2.104, 17.401], [7.113, 6.068, 13.021], [6.654, 4.414, 16.159], [6.698, 8.84, 14.24], [2.589, 4.451, 11.778], [9.748, 2.971, 16.446], [1.406, 6.21, 19.17], [9.26, 1.202, 12.842], [8.593, 7.054, 15.302], [1.855, 8.903, 20.085], [10.105, 5.603, 17.483]]}, "structure_after_r2SCAN": {"cell_angstrom": [10.5, 10.5, 30.0], "elements": "Si Si Si O O O O O Si O O O O O O O O O Si O Si O O O Si O O O O O Si O Si O O Si Si O Si Si Si O O O Si O O O Si O O Si O Si Si O O O O O O O O Si O O O Si Si O Si Si Hf O O Hf Hf O Hf O O O O O O Hf O Hf O Hf Hf O O Hf Hf O O O O Hf O O Hf O O O O Hf Hf Hf O Hf O O O O O Hf O O O O O Hf O Hf Hf O Hf O O O Hf O Hf O O O O O Hf O O O Lu Ge O Ge O Lu O Lu Ge Lu O O Ge Ge O O Lu O Lu O Ge O O O O O O O O O O O O", "tags": "101000110010010110110100101010110101100011110110011011010001100101011000122122212221121222221212122211121121112211112121112121221111222221211121111111111111111111111111111111111", "positions_angstrom": [[4.169, 7.426, 13.871], [5.356, 6.507, 5.742], [5.424, 1.777, 9.12], [4.18, 5.397, 5.581], [1.628, 4.806, 5.51], [1.114, 8.47, 7.676], [4.659, 2.74, 10.344], [5.361, 4.544, 12.225], [8.049, 5.33, 5.954], [6.78, 2.412, 8.407], [5.529, 10.265, 12.475], [6.089, 2.103, 5.89], [2.906, 4.525, 7.805], [3.502, 1.24, 13.282], [0.042, 10.028, 5.878], [8.575, 3.197, 11.405], [4.902, 7.239, 12.376], [6.75, 5.894, 5.149], [3.04, 5.599, 8.954], [4.605, 8.851, 14.573], [1.043, 8.726, 6.084], [5.558, 8.002, 9.597], [2.514, 9.02, 5.525], [9.442, 9.755, 8.21], [0.74, 1.564, 9.431], [4.476, 9.098, 7.428], [2.888, 9.074, 11.875], [7.927, 3.803, 6.462], [0.34, 9.537, 12.506], [8.487, 1.21, 6.659], [9.684, 3.939, 10.494], [2.201, 1.24, 9.952], [0.017, 8.71, 8.834], [1.14, 6.984, 12.07], [3.513, 2.834, 5.868], [9.714, 10.507, 11.754], [8.629, 2.587, 12.923], [0.571, 7.324, 5.424], [4.574, 1.642, 6.242], [4.758, 7.742, 8.262], [4.288, 4.187, 11.067], [10.198, 0.772, 10.408], [5.591, 0.453, 10.011], [5.817, 0.357, 15.213], [0.358, 5.767, 5.863], [0.29, 3.116, 9.709], [0.934, 8.887, 10.132], [5.62, 6.753, 7.325], [9.351, 6.058, 8.388], [1.679, 5.722, 9.81], [8.938, 4.942, 9.486], [4.083, 9.208, 5.848], [4.332, 5.228, 9.86], [1.542, 5.512, 11.382], [9.804, 0.37, 7.082], [9.614, 7.409, 9.2], [4.896, 7.964, 5.123], [0.142, 5.61, 7.483], [4.504, 1.344, 7.846], [7.19, 2.402, 13.613], [10.562, 4.826, 11.617], [0.369, 1.413, 7.786], [4.37, 0.25, 5.424], [5.898, 5.958, 12.862], [9.456, 5.36, 5.127], [2.704, 7.128, 14.39], [3.315, 7.041, 8.429], [1.395, 8.627, 11.653], [5.826, 9.825, 13.956], [8.207, 6.273, 7.274], [3.06, 4.377, 6.182], [7.349, 2.369, 6.871], [6.343, 2.654, 15.356], [10.48, 5.476, 24.209], [6.983, 8.283, 24.264], [1.943, 6.689, 16.255], [1.734, 9.434, 23.834], [10.482, 10.726, 24.21], [8.731, 4.183, 23.838], [1.156, 8.752, 16.937], [1.732, 7.964, 22.443], [1.73, 5.44, 22.251], [3.481, 5.476, 24.205], [3.813, 7.675, 16.908], [5.2, 6.165, 14.403], [3.482, 1.6, 22.735], [6.872, 3.983, 20.254], [8.734, 9.433, 23.838], [6.979, 3.033, 24.265], [6.981, 1.597, 22.74], [1.731, 4.184, 23.833], [8.729, 2.712, 22.452], [7.044, 6.615, 20.643], [3.483, 6.85, 22.735], [8.654, 5.113, 20.179], [5.24, 10.689, 22.252], [1.655, 3.067, 13.938], [3.483, 8.286, 24.26], [5.237, 5.44, 22.253], [5.232, 4.184, 23.835], [4.723, 1.798, 18.385], [3.532, 6.573, 20.651], [10.482, 2.59, 18.788], [8.732, 7.963, 22.449], [3.439, 1.661, 20.687], [10.472, 6.617, 20.386], [8.731, 5.437, 22.255], [3.526, 7.752, 19.03], [6.641, 2.476, 18.759], [3.533, 3.412, 17.833], [5.234, 7.964, 22.447], [10.48, 1.598, 22.738], [10.206, 1.416, 20.538], [0.632, 5.515, 14.737], [1.625, 3.717, 18.457], [5.504, 4.15, 18.018], [8.731, 10.688, 22.255], [10.364, 7.654, 18.542], [6.981, 5.474, 24.212], [9.388, 0.881, 18.228], [5.398, 6.663, 18.699], [1.575, 0.993, 18.469], [1.73, 10.689, 22.251], [5.129, 9.415, 16.794], [10.485, 8.285, 24.261], [3.436, 0.322, 19.4], [5.235, 9.434, 23.836], [1.73, 2.713, 22.444], [1.699, 5.18, 20.086], [8.539, 6.399, 18.564], [4.27, 2.819, 15.594], [10.479, 4.068, 20.29], [6.983, 6.847, 22.739], [5.232, 2.714, 22.446], [10.481, 6.849, 22.737], [6.982, 10.724, 24.214], [3.483, 10.726, 24.204], [3.588, 4.318, 19.677], [3.48, 3.036, 24.259], [4.924, 9.272, 18.995], [5.331, 5.286, 20.16], [8.891, 8.665, 17.374], [10.482, 3.035, 24.262], [7.345, 1.231, 20.284], [9.496, 6.099, 13.296], [1.735, 0.011, 17.018], [1.906, 1.528, 16.023], [8.415, 10.448, 17.158], [3.457, 10.329, 17.156], [3.668, 0.498, 11.326], [9.405, 3.779, 13.802], [6.531, 9.223, 10.918], [0.398, 3.786, 14.868], [7.113, 8.139, 18.948], [8.505, 9.561, 11.333], [8.958, 9.116, 19.869], [2.921, 2.068, 14.628], [7.978, 8.388, 15.452], [6.814, 10.121, 17.837], [6.555, 7.853, 16.502], [8.86, 5.064, 16.783], [8.707, 3.686, 18.539], [5.31, 5.878, 16.632], [8.57, 10.141, 15.441], [8.862, 0.288, 20.374], [3.201, 5.111, 16.646], [7.287, 1.996, 16.918], [7.459, 6.097, 12.654], [6.936, 4.536, 15.778], [7.078, 8.776, 13.921], [2.794, 4.523, 11.778], [10.211, 3.361, 16.405], [1.857, 6.653, 18.594], [9.42, 1.187, 12.865], [8.82, 6.904, 15.116], [2.318, 9.16, 19.616], [10.585, 6.332, 17.079]]}, "run_times": ["melt and quench of 2 cells with the learned potential PET-MAD, 64 runs (177 atoms): 4,263 to 6,006 s each on 4 vCPUs (AMD EPYC).", "r²SCAN relaxation, 127 runs (177 atoms): 154 to 1,325 s each on 16 vCPUs (AMD EPYC, Intel Xeon).", "HSE06 single point, 4 runs (177 atoms): 616 to 988 s each on 16 vCPUs (AMD EPYC, Intel Xeon).", "r²SCAN relaxation (177 atoms): 655 s on 16 vCPUs (Intel Xeon)."]}